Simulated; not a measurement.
{"compound": "Co(C15H26P)(CO)", "formula": "C16H26CoOP", "g_per_mol": 324.3, "ligands_with_charges_guessed_from_their_bond_lengths": {"C15H26P": "CCP(CC)CC[c-]1c(C)c(C)c(C)c1C, bound by 5 C and 1 P", "CO": "[C-]#[O+], bound by 1 C"}, "crystal": "The start is a measured structure (at 125 K, McConnell et al., 2006, doi:10.1039/b512054c; COD 7006571). As it's used here, it's in P2_12_12_1 and is made of molecules, with 4 C16H26CoOP in a primitive cell.", "method": "Plane-wave PAW DFT in VASP 6.6.1, at 520 eV, without spin–orbit coupling. rev-vdW-DF2 relaxed the crystal, with its cell and in its starting symmetry unless a mode at Γ proved clearly unstable, and the free molecule. r²SCAN-D4, r²SCAN+rVV10 and, in all but the dearest crystals, PBE0-D4 are single points on those structures. The compound is taken to stay this crystal and to evaporate whole: melting, other crystal forms, the loss of a ligand and decomposition weren't calculated, so a value doesn't show that it can be sublimed. Each molecule is in a cube that keeps it over 9 Å from its images, with a dipole correction. The crystal's k-mesh is 3×2×1 for its energies, in a primitive cell of 7.0×13.9×16.2 Å, and repeats over at least 10.5 Å for its relaxation. PBE0's exact exchange is cut off at 7 Å in both phases. No larger or smaller molecule was tried in the vapour. Its vibrations weren't calculated, so it has no vapour pressure, and the crystal's stability is untested.", "known_errors": ["In a check against measurements, rev-vdW-DF2 met our marks for enthalpies and temperatures, but missed our mark for changes between like compounds. They're mostly halides, carbonyls, cyclopentadienyls and β-diketonates, with no amide or alkoxide. Some vibrations, single points and gases' shapes were redone after its first scores.", "On 69 measured crystals the enthalpy's mean error was 13% in rev-vdW-DF2, 13% in r²SCAN-D4, 19% in r²SCAN+rVV10 and 11% in PBE0-D4, with biases of +8%, +3%, +17% and +3%. Part of that is the measurements', as two of one compound differ by 13% on average, in the 39 that have several. In rev-vdW-DF2 the change between 92 like pairs was off by 14 kJ/mol (81% of its mean size), with the right sign in 40 of the 53 changes of 10 kJ/mol or more.", "On 29, the kelvins at which a measured pressure is reached were off by 8%, 12%, 8% and 12%, in that order of methods, and the pressures by a mean 1.0, 1.6, 1.0 and 1.7 powers of ten. For the 16 metal-organics, hypothetical packings included, log10 of the calculated pressure over the measured one averaged +1.2, +1.9, +0.1 and +2.4, and 9 M(acac)3's entropies of sublimation were 12 to 20% too high, which r²SCAN+rVV10's high enthalpies offset.", "Hypothetical packings were off by 24% in 25 enthalpies and 15% in 6 temperatures, in rev-vdW-DF2. The worst temperature, ZrBr4's, was off by -44%.", "A second DFT program, our DFT code, repeated 44 early crystals' static energies on the same structures. It differed by a mean 1.5% in r²SCAN+rVV10, but was always lower in rev-vdW-DF2: by 4 to 7% for compounds with carbon, and by up to 18% for halides.", "In small crystals, 680 eV (six tested) or finer grids (five) moved the static energies by 0.6% at most. Another 3 Å on the least vacuum and the mesh's least repeat (eleven) moved them by up to 0.3%, or 2% in SbI3. A larger cell for the vibrations moved six crystals' entropies by up to 1.6%, and their lowest optical modes by up to 7%, but in 39 whose first cell had forces of over 0.04 eV/Å it moved the entropy by up to 6%, and in 17 of those a low mode by 10 to 58%. ", "For a random 30 early molecules of over 35 atoms, a longer search of the gas's shapes, from another seed, gained at most 0.6 kJ/mol (0.3% of the static energy). "], "spin": {"net_unpaired_electrons": "0", "about": "No other spin of the crystal's own molecule was calculated."}, "sublimation": [{"change": "Co(C15H26P)(CO), crystal → Co(C15H26P)(CO), gas", "static_energy_kJ_per_mol": {"rev-vdW-DF2": 118.4, "r²SCAN-D4": 106.8, "r²SCAN+rVV10": 122.8, "PBE0-D4": 100.6, "range": "22.2 kJ/mol, 20% of their mean size"}, "enthalpy_at_298_K_kJ_per_mol_guessed_as_2RT_less": {"rev-vdW-DF2": 113.4, "r²SCAN-D4": 101.8, "r²SCAN+rVV10": 117.9, "PBE0-D4": 95.6, "range": "22.3 kJ/mol, 21% of their mean size"}}], "parts_of_the_first_static_energy_kJ_per_mol": {"parting_the_rigid_molecules_in_rev-vdW-DF2": 125.7, "their_relaxing_in_the_gas_in_rev-vdW-DF2": -7.3, "the_D4_term_of_r²SCAN-D4": 70.2, "the_D4_term_of_PBE0-D4": 111.9}, "in_rev-vdW-DF2": {"mean_bonds_Å": {"measured": {"Co–C": 2.019, "Co–P": 2.118}, "relaxed_crystal": {"Co–C": 2.016, "Co–P": 2.113}, "gas": {"Co–C": 2.011, "Co–P": 2.1}}, "crystal": {"density_g_per_cm3": 1.363, "short_contacts_between_molecules_Å": {"O···H": 2.45, "H···H": 2.19, "C···H": 2.78}, "space_group": "P2_12_12_1", "hall_symbol": "P 2ac 2ab", "cell_Å_and_degrees": [7.015, 13.892, 16.211, 90.0, 90.0, 90.0], "fractional_sites": "Co 0.0638 0.5021 0.1569; P 0.1920 0.4453 0.2643; O 0.7960 0.6094 0.2558; C 0.9016 0.5658 0.2121; C 0.8803 0.3327 0.3155; C 0.2773 0.6167 0.3520; C 0.0371 0.6557 0.0104; C 0.8034 0.4595 0.9924; C 0.4415 0.6083 0.0912; C 0.0520 0.2896 0.0653; C 0.4299 0.3809 0.1449; C 0.0413 0.3970 0.3474; C 0.3613 0.5223 0.3205; C 0.3480 0.3468 0.2284; C 0.1021 0.5590 0.0401; C 0.9928 0.4703 0.0339; C 0.2837 0.5376 0.0762; C 0.1039 0.3940 0.0673; C 0.2816 0.4358 0.0961; H 0.7734 0.3200 0.3641; H 0.9340 0.2620 0.2952; H 0.8084 0.3672 0.2627; H 0.3898 0.6612 0.3802; H 0.1670 0.6045 0.3993; H 0.2130 0.6582 0.3012; H 0.1199 0.7139 0.0393; H 0.8855 0.6684 0.0247; H 0.0536 0.6633 0.9428; H 0.8200 0.4347 0.9279; H 0.7257 0.5281 0.9908; H 0.7126 0.4065 0.0241; H 0.5097 0.6306 0.0327; H 0.5537 0.5779 0.1307; H 0.3890 0.6741 0.1216; H 0.0949 0.2564 0.0061; H 0.1209 0.2476 0.1145; H 0.8970 0.2795 0.0715; H 0.4806 0.3182 0.1091; H 0.5558 0.4269 0.1555; H 0.1328 0.3588 0.3922; H 0.9826 0.4606 0.3793; H 0.4194 0.4793 0.3719; H 0.4804 0.5369 0.2778; H 0.4605 0.3295 0.2737; H 0.2600 0.2817 0.2211"}, "gas": {"Co(C15H26P)(CO)": {"search": "The learned potential OrbMol-v2 relaxed 32 shaken starts, with any groups turned, and no other isomer tried. DFT relaxed the shape that it has in the crystal's start, and the potential's lowest. They ended within 0.3 kJ/mol.", "ligand_atoms_at_bonding_distance": "Co has 6 C and 1 P", "dipole_D": 3.84, "structure_Å": "Co -0.325 -0.373 -0.003; P 0.716 1.028 1.166; O -1.532 -1.674 2.274; C -1.060 -1.157 1.324; C 2.430 -0.752 2.526; C -1.447 2.247 2.514; C -2.815 -1.160 -1.896; C -0.326 -3.135 -1.677; C -1.716 1.844 -1.956; C 2.346 -1.394 -1.632; C 1.468 1.700 -1.381; C 1.593 0.515 2.704; C -0.172 2.552 1.725; C 2.041 1.696 0.052; C -1.387 -0.737 -1.747; C -0.250 -1.641 -1.643; C -0.900 0.605 -1.756; C 0.945 -0.866 -1.591; C 0.541 0.525 -1.602; H 2.884 -1.057 3.481; H 3.246 -0.602 1.802; H 1.804 -1.578 2.156; H -1.972 3.175 2.784; H -1.229 1.703 3.446; H -2.127 1.621 1.916; H -3.066 -1.338 -2.958; H -3.504 -0.392 -1.516; H -3.019 -2.091 -1.349; H -1.244 -3.505 -1.199; H 0.528 -3.592 -1.156; H -0.322 -3.508 -2.717; H -1.831 2.082 -3.030; H -1.257 2.721 -1.476; H -2.725 1.732 -1.533; H 2.647 -1.640 -2.668; H 3.074 -0.663 -1.251; H 2.453 -2.311 -1.033; H 2.288 1.689 -2.120; H 0.912 2.635 -1.553; H 2.210 1.363 3.052; H 0.813 0.349 3.466; H 0.530 3.172 2.312; H -0.419 3.118 0.810; H 2.400 2.690 0.373; H 2.892 1.001 0.128"}}}, "run_times": ["r²SCAN single point on a molecule, to choose its spin, in VASP (45 atoms): 134 s on 16 vCPUs (AMD EPYC).", "rev-vdW-DF2 relaxation of a crystal and its cell in VASP (180 atoms): 2,139 s on 16 vCPUs (AMD EPYC).", "single points on a crystal, up to r²SCAN+rVV10, in VASP (180 atoms): 1,409 s on 16 vCPUs (AMD EPYC).", "single points on a crystal, up to PBE0, in VASP (180 atoms): 5,432 s on 32 vCPUs (AMD EPYC).", "rev-vdW-DF2 single point on a molecule in its crystal's shape, in VASP (45 atoms): 139 s on 16 vCPUs (AMD EPYC).", "a search of a molecule's shapes, with the learned potential OrbMol-v2 (45 atoms): 109 s on 8 vCPUs (Intel Xeon).", "rev-vdW-DF2 relaxation of a molecule in VASP, 2 runs (45 atoms): 991 to 1,090 s each on 16 vCPUs (AMD EPYC, Intel Xeon).", "single points on a molecule, up to r²SCAN+rVV10, in VASP (45 atoms): 250 s on 16 vCPUs (AMD EPYC).", "single points on a molecule, up to PBE0, in VASP (45 atoms): 297 s on 16 vCPUs (AMD EPYC)."]}